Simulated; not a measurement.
{"formula": "Yb8Si11", "space_group": "Imm2", "property": "orbital make-up of the electronic states", "method": {"name": "r²SCAN, with Löwdin's projections of the states", "program": "our DFT code", "known_error": "In our tests on 61 crystals, our DFT code and VASP agreed within 0.05 eV on a centre and 1 point on a share nine times in ten, but another choice of orbitals often changes a share by 10 to 60% of itself, and typically moves a centre by 0.1 eV, or by 0.3 for an early metal's d and 0.7 for a metal's p."}, "notes": ["Our DFT code projects the states on free atoms' orbitals, made orthogonal by Löwdin's method, and our own script averages over energy, so counts and shares are approximate.", "A shell's centre is the mean energy of the middle 80% of its filled states, over all its element's atoms, and its marks are the means around their 10% and 90% points. Its count includes its share of the bonds, so a formally empty shell has one too.", "Energies are from the Fermi level, and states are counted down to −12 eV, or −17 for Yb 5d and Si 3p. A shell may have gaps between its marks, so its centre is a mean and needn't be a level. Weight in a distant band can pull a mark far out, and the centre too.", "Densities of states are of both spins, and are converged to about 5%, except beside narrow peaks and in dips. Those at the Fermi level are averaged over about 0.1 eV, so beside a steep edge they take in its tail.", "The rest of the states lies in shells that aren't named, such as most elements' outer s, or in no orbital, as between the atoms. Most metals' empty p shells aren't projected on, so their neighbours' counts and shares take in part of that weight.", "The d shell of Yb is wide enough to take in part of the neighbours' states, so its weight in the filled states and at the Fermi level can be too high.", "These states are calculated without spin–orbit coupling, which would split Yb 4f.", "The remaining notes are on the crystal's structure and ground state.", "r²SCAN binds trivalent Yb too weakly, by about 0.6 eV for each Yb atom beyond its usual error, and divalent YbCl₂ by 0.4, in our tests against measurement. It also puts Yb's filled 4f levels too high, which narrows the gap of a compound of divalent Yb or closes it."], "caution": "The crystal's structure or ground state is in some doubt; see the notes after the results.", "values": {"filled_shells": {"Yb 5d": {"electrons_per_atom": 2.0, "centre_eV": -3.37, "lower_mark_eV": -9.5, "upper_mark_eV": -0.4}, "Yb 4f": {"electrons_per_atom": 13.7, "centre_eV": -0.34, "lower_mark_eV": -0.5, "upper_mark_eV": -0.2}, "Si 3p": {"electrons_per_atom": 2.8, "centre_eV": -3.27, "lower_mark_eV": -7.4, "upper_mark_eV": -1.0}}, "states_at_the_fermi_level_per_eV_per_atom": 0.78, "mean_states_per_eV_per_atom_in_ranges_from_the_fermi_level": {"−1.5 to 0 eV": 4.21, "−0.3 to 0 eV": 6.09, "0 to 0.3 eV": 0.51, "0 to 1.5 eV": 0.42}, "shares_at_the_fermi_level_percent": {"Yb 4f": 56, "Yb 5d": 26, "Si 3p": 15, "the rest": 4}, "states_at_the_fermi_level_per_eV_per_atom_of_its_element": {"Yb 5d": 0.47, "Yb 4f": 1.02, "Si 3p": 0.2}}, "structure": {"cell": {"a": 4.221, "b": 7.697, "c": 23.888}, "sites": [["Yb", "2a", 0, 0, 0], ["Yb", "2a", 0, 0, 0.2723], ["Yb", "2b", 0, 0.5, 0.0038], ["Yb", "2b", 0, 0.5, 0.2759], ["Yb", "4d", 0, 0.2501, 0.871], ["Yb", "4d", 0, 0.2566, 0.1447], ["Si", "2a", 0, 0, 0.3987], ["Si", "2a", 0, 0, 0.5917], ["Si", "2a", 0, 0, 0.6897], ["Si", "2b", 0, 0.5, 0.4015], ["Si", "2b", 0, 0.5, 0.6795], ["Si", "4d", 0, 0.2474, 0.4593], ["Si", "4d", 0, 0.255, 0.7451], ["Si", "4d", 0, 0.2923, 0.5583]], "relaxed_in": "r²SCAN", "starting_structure": "a calculated one from the Materials Project"}, "ground_state": {"method": "r²SCAN", "program": "our DFT code", "energy_above_hull_meV_per_atom": 5, "magnetic_order": "none"}, "notes_on_the_results": {"notes": ["Within 1.5 eV of the Fermi level the density of states, per eV and atom and averaged over about 0.1 eV, is highest (21.95) at −0.35 eV. It stays above half of that from −0.47 to −0.23 eV. Within 1.5 eV of the Fermi level it is lowest (0.33) at +1.15 eV.", "The remaining notes are on the crystal's structure and ground state.", "Spin–orbit coupling takes the ground state's density of states at the Fermi level from 0.78 to 2.35 per eV per atom. So large a change may come from a sharp peak, and is then unreliable."]}, "run_times": {"this_property": ["Our DFT code, r²SCAN single point with density of states (19 atoms, 9×9×9 k-mesh, 16×16×16 k-mesh for the density of states): 18 min on 16 vCPUs (AMD EPYC)."]}}